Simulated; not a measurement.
{"subject": "Segregation of Ru to the coincidence interface of Mo(110) with Ta-terminated WC-type TaN(0001)", "series": ["Guests at the coincidence interface of Mo(110) with Ta-terminated WC-type TaN(0001), in which the guest changes", "Ru at the interfaces of Mo (bcc), in which the other material or the faces that meet changes"], "method": "Plane-wave PAW r²SCAN, at a cutoff of 510 eV, with no spin–orbit coupling, zero-point energy or entropy. The periodic cell has 188 sites and one guest for every 1.05 nm² of the interface, 7.7 Å from its images. Its size is fixed, and its second interface, whose atoms are held, is 13.5 Å away across the Mo. The learned potential PET-MAD proposed forms at the interface from 45 starts. r²SCAN relaxed 7 of those forms, mostly the likeliest to be lowest. The perfect crystal, in a cell of 128 sites, was searched likewise. The starts had the guest both on sites and in holes, and an atom that it replaces goes to the perfect crystal. A guest beside a vacancy wasn't tried, and a large one may lie lower there. Nor was it tried on the sites of the TaN or inside that, where it may lie lower. Relaxations ran to 0.015 eV/Å, looser than the program's default, on 3 k-points with a Gaussian smearing of 0.25 eV. Each energy is a single point on 23 k-points, at a smearing of 0.15 eV, with a search for lower electronic states, extrapolated to no smearing. In those the program solves a few k-points and interpolates to the rest, which isn't its default, and the search's trials take a coarser mesh. The other cells' meshes are about as dense. The other methods are such single points on r²SCAN's lowest structures, scaled to their own volume of Mo: PBEsol (480 eV, lengths × 0.9932) and RPBE (480 eV, lengths × 1.008). Neighbours are an element's atoms up to 1.25 times as far as its nearest. A segregation energy is a form's energy less that of the guest's lowest form in the perfect crystal, so a negative one means that the interface binds it. Whether the guest would dissolve or precipitate isn't tested.", "known_errors": "In our tests on 6 cases at interfaces, twice the area moved the lowest segregation energy by 0.04 eV on average (8% of the mean size, and at most 0.11 eV), and the change in the work of separation by 0.07 eV on average (8% of the mean size, and at most 0.18 eV). Harder searches on other potentials found a form over 0.05 eV lower, in the bulk or at the interface, in none of 20 random cases, and on the faces in 4 of 20. None of those tests had a compound wire or SiO2. ", "lab_check": "Too few measurements could be compared to pass or fail our segregation energies at interfaces. Against the only one, a loosely measured enthalpy at Al's interface with Al₂O₃, r²SCAN bound the guest too weakly, by 57% of the measured size.", "clean_interface": {"method": "r²SCAN", "surface_cells_of_wire_and_partner": [15, 14], "angle_between_their_shortest_lattice_vectors_deg": 0.4, "wire_strain_percent": 0, "partner_principal_strains_percent": [1.4, -0.7], "wire_thickness_A": 13.5, "partner_thickness_A": 11.0, "wire_atoms_in_a_full_layer": 15, "wire_atoms_added_at_the_interface": 0, "wires_outer_layers": [{"atoms": 15, "spacing_from_the_partners_first_layer_A": 2.37}], "pairs_across_the_interface": {"Mo-N": {"shortest_A": 3.87}, "Mo-Ta": {"shortest_A": 2.72, "within_3.89_A": {"pairs_per_nm2": 53.2, "mean_A": 3.09}}}, "work_of_separation_J_m2": 5.8, "work_of_parting_one_layer_within_the_wire_J_m2": 6.04, "found_by": "learned potentials' searches over translations and the number of the wire's atoms, with the lowest forms relaxed in r²SCAN. The orientation and termination were chosen, and the interface was kept sharp."}, "in_the_perfect_crystal": [{"form": "in place of Mo", "r²SCAN": {"site_without_the_guest": {"neighbours": "14 Mo at a mean 2.91 Å", "Voronoi_volume_A3": 15.6}, "guest_to_neighbours_A": {"Mo": [2.74, 2.74, 2.74, 2.74, 2.74, 2.74, 2.74, 2.74, 3.12, 3.12, 3.12, 3.12, 3.12, 3.12]}, "guest_Voronoi_volume_A3": 15.7, "largest_move_of_the_host_A": 0.03, "guest_Bader_charge_e": -0.86}}], "at_the_interface": [{"form": "in place of Mo, 1.2 Å from the plane", "such_places_per_nm2": 0.95, "r²SCAN": {"site_without_the_guest": {"neighbours": "10 Mo at a mean 2.89 Å and 3 Ta at a mean 2.99 Å", "Voronoi_volume_A3": 16.3}, "guest_to_neighbours_A": {"Mo": [2.68, 2.68, 2.7, 2.71, 2.75, 2.78, 3.1, 3.11, 3.14, 3.19], "Ta": [2.77, 2.97, 3.13]}, "guest_Voronoi_volume_A3": 16.2, "largest_move_of_the_host_A": 0.05, "guest_Bader_charge_e": -0.99, "segregation_energy_eV": -0.6}}, {"form": "in place of Mo, 1.2 Å from the plane", "such_places_per_nm2": 0.95, "r²SCAN": {"site_without_the_guest": {"neighbours": "10 Mo at a mean 2.88 Å and 3 Ta at a mean 2.98 Å", "Voronoi_volume_A3": 16.1}, "guest_to_neighbours_A": {"Mo": [2.68, 2.68, 2.69, 2.72, 2.75, 2.77, 3.09, 3.11, 3.12, 3.18], "Ta": [2.78, 3.04, 3.05]}, "guest_Voronoi_volume_A3": 16.1, "largest_move_of_the_host_A": 0.04, "guest_Bader_charge_e": -0.99, "segregation_energy_eV": -0.6}}, {"form": "in place of Mo, 1.2 Å from the plane", "such_places_per_nm2": 0.95, "r²SCAN": {"site_without_the_guest": {"neighbours": "10 Mo at a mean 2.91 Å and 3 Ta at a mean 3.00 Å", "Voronoi_volume_A3": 16.5}, "guest_to_neighbours_A": {"Mo": [2.69, 2.7, 2.71, 2.72, 2.77, 2.79, 3.12, 3.13, 3.15, 3.21], "Ta": [2.77, 2.89, 3.23]}, "guest_Voronoi_volume_A3": 16.3, "largest_move_of_the_host_A": 0.07, "guest_Bader_charge_e": -0.98, "segregation_energy_eV": -0.55}}, {"form": "in place of Mo, 1.2 Å from the plane", "such_places_per_nm2": 0.95, "r²SCAN": {"site_without_the_guest": {"neighbours": "10 Mo at a mean 2.88 Å and 3 Ta at a mean 2.96 Å", "Voronoi_volume_A3": 16.1}, "guest_to_neighbours_A": {"Mo": [2.69, 2.69, 2.69, 2.74, 2.75, 2.76, 3.09, 3.1, 3.11, 3.16], "Ta": [2.77, 2.96, 3.1]}, "guest_Voronoi_volume_A3": 16.0, "largest_move_of_the_host_A": 0.07, "guest_Bader_charge_e": -1.0, "segregation_energy_eV": -0.53}}, {"form": "in place of Mo, 1.2 Å from the plane", "such_places_per_nm2": 0.95, "r²SCAN": {"site_without_the_guest": {"neighbours": "10 Mo at a mean 2.91 Å and 3 Ta at a mean 2.99 Å", "Voronoi_volume_A3": 16.5}, "guest_to_neighbours_A": {"Mo": [2.67, 2.72, 2.72, 2.73, 2.75, 2.75, 3.12, 3.12, 3.17, 3.23], "Ta": [2.72, 2.94, 3.27]}, "guest_Voronoi_volume_A3": 16.3, "largest_move_of_the_host_A": 0.05, "guest_Bader_charge_e": -0.96, "segregation_energy_eV": -0.48}}, {"form": "in place of Mo, 1.2 Å from the plane (the roomiest site)", "such_places_per_nm2": 0.95, "r²SCAN": {"site_without_the_guest": {"neighbours": "10 Mo at a mean 2.92 Å and 4 Ta at a mean 3.14 Å", "Voronoi_volume_A3": 16.6}, "guest_to_neighbours_A": {"Mo": [2.69, 2.72, 2.73, 2.74, 2.78, 2.78, 3.14, 3.15, 3.15, 3.23], "Ta": [2.77, 2.8, 3.4]}, "guest_Voronoi_volume_A3": 16.5, "largest_move_of_the_host_A": 0.05, "guest_Bader_charge_e": -0.98, "segregation_energy_eV": -0.48}}, {"form": "in place of Mo, 3.4 Å from the plane (the tightest site)", "such_places_per_nm2": 0.95, "r²SCAN": {"site_without_the_guest": {"neighbours": "14 Mo at a mean 2.91 Å", "Voronoi_volume_A3": 15.6}, "guest_to_neighbours_A": {"Mo": [2.69, 2.72, 2.73, 2.74, 2.74, 2.76, 2.76, 2.78, 3.11, 3.11, 3.12, 3.13, 3.14, 3.14]}, "guest_Voronoi_volume_A3": 15.7, "largest_move_of_the_host_A": 0.06, "guest_Bader_charge_e": -0.85, "segregation_energy_eV": 0.0}}], "lowest_form": {"segregation_energy_eV": {"r²SCAN": -0.6, "PBEsol": -0.58, "RPBE": -0.56}, "agreement": "The methods agree on the sign. In r²SCAN, PBEsol and RPBE the interface binds the guest. They span 0.04 eV, or 7% of the largest."}, "cohesion": {"method": "The cell is parted between its two materials by 13 Å of vacuum, with a dipole correction, and relaxed. The change in the work of separation is the guest's energy on the faces less that in its lowest form at the interface (Rice and Wang's measure), so a positive one strengthens it and a negative one embrittles it. This is ideal brittle parting, with no plasticity, and it matters only as far as the guest gathers there. r²SCAN relaxed 4 of the potential's forms on the faces. The two materials stay joined at the cell's second interface.", "lab_check": "This sort missed its lab check, of the sign of a guest's effect on adhesion. With the guest in the lowest form that counted on either face, r²SCAN (in some cases r²SCAN+rVV10) had the right sign in 12 of 13 cases where it lowers a measured adhesion, and in 6 of 11 where it raises one (3 of 11 before we found values on oxides' faces unsound, and stopped counting them). With the guest kept on the wire's face those were 9 of 13 and 9 of 11. Most of the measurements are loose, and a bare face can be far more reactive than a real one.", "doubts": ["Some of these results are doubtful; see the notes after them."], "with_the_guest_on_the_face_of_the_wire": {"form": "in place of Mo, in the outermost plane of the face of Mo", "r²SCAN": {"site_without_the_guest": {"neighbours": "10 Mo at a mean 2.87 Å"}, "guest_to_neighbours_A": {"Mo": [2.59, 2.6, 2.74, 2.74, 2.75, 2.76, 3.0, 3.0, 3.13, 3.14]}, "largest_move_of_the_host_A": 0.04, "guest_Bader_charge_e": -0.82, "change_in_work_function_eV": -0.01, "segregation_energy_eV": -0.62}, "change_in_work_of_separation_eV_per_guest": {"r²SCAN": -0.02, "PBEsol": 0.02, "RPBE": -0.05}, "at_this_coverage": {"r²SCAN": {"J_m2": 0.0, "percent_of_the_clean_work": -0.1}}, "agreement": "In r²SCAN, PBEsol and RPBE the value is within 0.05 eV of zero."}, "with_the_guest_on_the_face_of_the_other_material": {"form": "added, 1.8 Å beyond the outermost plane of the face of TaN", "r²SCAN": {"guest_to_neighbours_A": {"Ta": [2.48, 2.48, 2.5], "N": [3.29]}, "largest_move_of_the_host_A": 0.04, "guest_Bader_charge_e": -0.89, "change_in_work_function_eV": -0.44, "segregation_energy_eV": -1.04}, "change_in_work_of_separation_eV_per_guest": {"r²SCAN": -0.43, "PBEsol": -0.06, "RPBE": -0.51}, "at_this_coverage": {"r²SCAN": {"J_m2": -0.07, "percent_of_the_clean_work": -1.1}}, "agreement": "The methods agree on the sign. In r²SCAN, PBEsol and RPBE it lowers the work of separation of the interface. They span 0.45 eV, or 88% of the largest."}, "notes_on_the_results": {"doubts": ["In r²SCAN, on the faces, the cell without the guest is magnetic, which may be an artefact."]}}, "structure": {"about": "The lowest form at the interface, relaxed in r²SCAN, in Å, from the guest outwards. The interface is normal to z.", "cell": [[0.0, 7.718, 0.0], [-13.643, 0.0, 0.0], [-0.869, -1.413, 24.556]], "atoms": "Ru 0.00 0.00 0.00; Mo -0.88 -1.24 -2.20; Mo -2.68 -0.03 0.06; Mo -0.87 2.55 0.00; Mo 0.94 -2.54 0.03; Mo 0.95 1.35 -2.20; Ta 1.38 0.21 2.40; Mo 2.78 0.09 0.02; Ta -1.52 0.89 2.39; Mo -1.77 1.33 -2.17; Mo 1.84 -1.20 -2.20; Ta -0.56 -1.90 2.42; Mo -1.76 -2.60 0.03; Mo 1.83 2.62 0.05; N -0.23 -0.31 3.89; Ta 0.41 3.04 2.44; Ta 2.37 -2.63 2.43; Mo -3.60 -1.22 -2.15; Mo -3.57 2.58 0.08; Mo 0.02 0.08 -4.41; Mo 3.68 -2.44 0.00; Ta -3.48 -1.40 2.41; Mo 0.04 3.92 -2.19; Mo 3.67 1.39 -2.19; N 1.71 1.84 3.89; Ta 3.35 2.27 2.43; N -1.20 2.45 3.90; N 2.69 -0.95 3.88; Ta 4.34 -0.53 2.42; N -3.14 0.22 3.89; Ta -2.51 3.61 2.42; N 0.74 -3.08 3.91; N -2.17 -2.52 3.90; Mo -4.49 -2.52 0.09; Mo 0.94 -2.49 -4.41; Mo -2.70 0.07 -4.40; Mo -4.51 1.36 -2.14; Mo 2.77 0.08 -4.40; Mo 4.59 -1.18 -2.17; Ta -4.44 1.29 2.42; Mo -0.88 2.65 -4.41; Mo -2.69 3.91 -2.16; Mo 2.76 3.95 -2.21; Mo 4.59 2.75 0.02; Mo -1.79 -2.50 -4.41; Mo -5.40 0.10 0.09; Mo 1.86 2.66 -4.42; Ta 1.40 0.18 5.30; Mo 5.50 0.20 0.05; Ta -1.52 0.76 5.30; Ta -0.55 -2.00 5.31; Ta 0.42 2.95 5.31; N 4.66 1.20 3.87; Mo 3.68 -2.48 -4.40; Mo -3.60 2.64 -4.39; Ta 2.38 -2.59 5.31; N -4.11 2.95 3.90; Ta -3.47 -1.46 5.31; N 3.68 -3.74 3.87; Ta 3.35 2.35 5.31; Ta 5.33 -3.30 2.41; N -5.08 -2.05 3.89; N -0.22 -0.35 6.75; Mo -4.51 -2.49 -4.39; Mo -6.32 -1.19 -2.14; Mo -0.88 -1.21 -6.65; Mo 6.40 -2.39 0.08; Mo 0.94 1.37 -6.63; Ta -2.50 3.51 5.31; Ta 4.33 -0.42 5.30; Mo -6.32 2.72 0.09; Ta -6.37 -1.03 2.41; Mo 4.60 2.66 -4.40; Mo 6.42 1.39 -2.15; Ta 6.30 1.68 2.41; Mo -5.42 0.09 -4.39; Mo 1.85 -1.20 -6.63; Ta -5.40 -3.73 2.42; N 5.63 -1.56 3.87; Mo -1.79 1.36 -6.65; Mo -5.41 3.95 -2.14; Ta -4.44 1.28 5.31; Mo 5.50 0.09 -4.39; Mo 5.51 3.96 -2.16; N 1.73 1.83 6.75; N -6.06 0.68 3.89; N -1.20 2.41 6.75; N 2.70 -0.94 6.75; N -3.14 0.19 6.75; N 0.75 -3.11 6.75; N -2.17 -2.56 6.75; Mo -3.61 -1.20 -6.66; Mo 3.68 1.37 -6.63; Mo 0.03 3.94 -6.64; Mo -6.32 2.66 -4.39; Ta 5.30 -3.18 5.30; Mo -4.51 1.38 -6.65; Mo 4.60 -1.20 -6.63; Mo 6.41 -2.48 -4.39; Mo -2.70 3.94 -6.65; Mo 2.77 3.95 -6.63; N 4.65 1.24 6.75; Ta 1.40 0.19 8.19; Ta -6.39 -0.96 5.31; Ta -1.52 0.76 8.19; N 6.61 3.41 3.88; Ta 6.28 1.78 5.31; N -4.12 2.93 6.76; Ta -5.42 -3.70 5.31; Ta -0.55 -2.00 8.19; N 3.68 -3.71 6.75; N -5.09 -2.05 6.75; Ta 0.42 2.96 8.19; Mo 0.03 0.06 -8.86; Ta 2.38 -2.59 8.19; N 5.63 -1.52 6.75; Ta -3.47 -1.47 8.20; N -6.07 0.69 6.76; Ta 3.35 2.36 8.20; Mo -6.32 -1.19 -6.64; Mo 0.95 -2.51 -8.85; Mo 2.77 0.08 -8.82; Ta 4.33 -0.42 8.20; Mo -0.88 2.64 -8.87; Mo -2.69 0.08 -8.90; Mo 6.42 1.38 -6.63; Mo -1.79 -2.50 -8.89; Mo 1.86 2.64 -8.84; Ta -4.44 1.27 8.20; Mo -5.41 3.95 -6.65; Mo 5.51 3.95 -6.63; Ta -2.50 -4.21 8.20; N -0.23 -0.32 9.61; Mo 3.68 -2.48 -8.82; N 1.71 1.86 9.61; Mo -3.60 2.66 -8.91; N -1.20 2.44 9.61; N 2.69 -0.93 9.61; N -3.14 0.20 9.61; N 0.74 -3.08 9.61; N -2.17 -2.53 9.61; Ta 5.30 -3.18 8.20; Mo -4.50 -2.47 -8.90; Mo 4.59 2.68 -8.84; N -7.04 3.44 6.75; Mo -5.41 0.11 -8.89; Mo 5.50 0.11 -8.86; Ta -6.39 -0.97 8.20; Ta 6.28 1.78 8.20; Ta -5.42 -3.71 8.20; N 4.65 1.20 9.64; N -4.11 2.93 9.61; N 3.67 -3.73 9.63; N -5.08 -2.07 9.62; Mo 0.93 1.30 -11.04; Ta 1.39 0.23 11.07; Mo -0.86 -1.30 -11.10; Mo 6.41 -2.46 -8.87; Mo -6.32 2.68 -8.88; Ta -1.53 0.86 11.09; Ta -0.56 -1.89 11.09; Mo 1.84 -1.24 -11.05; N 5.63 -1.56 9.64; Mo -1.76 1.29 -11.13; N -6.05 0.66 9.63; Ta 0.42 3.04 11.08; Ta 2.37 -2.59 11.07; Mo 0.04 3.85 -11.06; Ta -3.47 -1.44 11.09; Mo 3.67 1.37 -11.09; Mo -3.59 -1.19 -11.14; Ta 3.35 2.30 11.08; Ta 4.34 -0.51 11.09; Ta -4.43 1.25 11.09; Mo 4.59 -1.17 -11.07; Mo 2.76 3.93 -11.08; Ta -2.50 -4.14 11.09; Mo -2.67 3.90 -11.14; Mo -4.50 1.43 -11.14; N -7.03 -4.32 9.64; Ta 5.32 -3.30 11.10; Mo -6.33 -1.08 -11.11; Ta -6.36 -1.06 11.10; Ta 6.31 1.66 11.10; Mo 6.41 1.49 -11.08; Ta -5.40 -3.77 11.09; Mo 5.51 4.03 -11.05; Mo -5.42 4.04 -11.13"}, "run_times": ["relaxations with the learned potential PET-MAD, which propose the guest's sites, 3 runs (128 to 188 atoms): 114 to 212 s each on 16 vCPUs (AMD EPYC).", "r²SCAN relaxation, 4 runs (128 to 129 atoms): 151 to 512 s each on 8 vCPUs (AMD EPYC, Intel Xeon).", "r²SCAN single point, with a search for lower electronic states, in the DFT code, 2 runs (128 to 188 atoms): 35 to 348 s each on one H200.", "r²SCAN single point, with a search for lower electronic states, in the DFT code, 9 runs (128 to 188 atoms): 690 to 2,723 s each on 16 vCPUs (AMD EPYC, Intel Xeon).", "PBEsol stresses of the perfect crystal, for its lattice, in the DFT code (1 atoms): 5 s on 16 vCPUs (AMD EPYC).", "PBEsol single point, with a search for lower electronic states, in the DFT code, 3 runs (128 to 188 atoms): 269 to 1,214 s each on 16 vCPUs (AMD EPYC, Intel Xeon).", "RPBE stresses of the perfect crystal, for its lattice, in the DFT code (1 atoms): 4 s on 16 vCPUs (AMD EPYC).", "RPBE single point, with a search for lower electronic states, in the DFT code, 3 runs (128 to 188 atoms): 164 to 1,928 s each on 16 vCPUs (AMD EPYC, Intel Xeon).", "r²SCAN relaxation, 14 runs (188 to 189 atoms): 288 to 1,677 s each on 16 vCPUs (AMD EPYC, Intel Xeon).", "PBEsol single point, with a search for lower electronic states, in the DFT code, 2 runs (188 atoms): 36 to 40 s each on one H200.", "RPBE single point, with a search for lower electronic states, in the DFT code, 2 runs (188 atoms): 43 to 45 s each on one H200.", "r²SCAN relaxation (188 atoms): 20 s on one H100.", "r²SCAN single point, with a search for lower electronic states, in the DFT code, 2 runs (188 to 189 atoms): 123 to 138 s each on one H100.", "PBEsol single point, with a search for lower electronic states, in the DFT code, 2 runs (188 to 189 atoms): 40 to 59 s each on one H100.", "RPBE single point, with a search for lower electronic states, in the DFT code, 2 runs (188 to 189 atoms): 54 to 76 s each on one H100."]}